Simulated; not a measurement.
{"formula": "Li4Y3BiSe8", "space_group": "R-3m", "property": "effective masses", "method": {"name": "r²SCAN without spin–orbit coupling or phonons, as the bare bands' conductivity masses, averaged over each edge's carriers at 300 K", "program": "The DFT code and BoltzTraP2 26.3.1", "known_error": "Without spin–orbit coupling, masses in compounds of Tl, Pb, Bi, Po or At can be far off, and in our tests on two lead chalcogenides were about four times the measured ones or more."}, "notes": ["A carrier's mass is the harmonic mean over directions.", "The distance to the next band is the least at one k-point, among the states within 0.1 eV of the edge.", "Spin–orbit coupling on its heavy atoms can change the masses markedly.", "The calculated cell is nearly 4 copies of a smaller one. That folds the bands, so the next band can be the same one, brought from another wavevector.", "The remaining notes are on the crystal's structure and ground state.", "Without spin–orbit coupling, the gap in r²SCAN of a compound of Pb, Bi or Po can be far wider than the real one, as it is in PbTe and Bi₂Te₃.", "With spin–orbit coupling a gap in r²SCAN is usually too narrow, so it needn't be nearer the real one than the gap without."], "values": {"electron_mass_mₑ": 0.62, "electron_masses_by_direction_mₑ": {"in the ab plane": 0.57, "along c": 0.73}, "electron_density_of_states_mass_mₑ": 1.0, "effective_density_of_conduction_states_at_300_K_per_cm3": 2.6e+19, "distance_to_the_next_conduction_band_eV": 0.0, "hole_mass_mₑ": 0.73, "hole_masses_by_direction_mₑ": {"in the ab plane": 0.63, "along c": 1.1}, "hole_density_of_states_mass_mₑ": 2.3, "effective_density_of_valence_states_at_300_K_per_cm3": 8.6e+19, "distance_to_the_next_valence_band_eV": 0.16}, "structure": {"cell": {"a": 8.167, "c": 19.551}, "sites": [["Li", "3a", 0, 0, 0], ["Li", "9e", 0.5, 0, 0], ["Y", "9d", 0.5, 0, 0.5], ["Bi", "3b", 0, 0, 0.5], ["Se", "6c", 0, 0, 0.25], ["Se", "18h", 0.1641, 0.8359, 0.0817]], "relaxed_in": "r²SCAN", "starting_structure": "a calculated one from the Alexandria database"}, "ground_state": {"method": "r²SCAN", "program": "dft", "energy_above_hull_meV_per_atom": 4, "magnetic_order": "none"}, "notes_on_the_results": {"notes": ["Two bands meet at the conduction bottom, to within 5 meV."]}, "run_times": {"this_property": ["r²SCAN single point with band energies (16 atoms, 3×3×3 k-mesh, bands at 19 k-points): 26 s on 4 vCPUs (Intel Xeon).", "r²SCAN single point with band energies, 5 runs (16 atoms, 3×3×3 k-mesh): from 16 s (bands at 129 k-points) to 46 s (bands at 254 k-points) on 16 vCPUs (Intel Xeon), summing to 2.7 min.", "BoltzTraP2, band interpolation and Boltzmann transport (16 atoms, 7 bands, 629 irreducible k-points): 9 s on 4 vCPUs (Intel Xeon).", "Together these used 46 vCPU-minutes."]}}